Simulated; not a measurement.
{"formula": "GdAsTe", "space_group": "Pnma", "property": "a calculation that gave no result", "of": {"calculation": "magnetocrystalline anisotropy", "settings": {"functional": "r2SCAN", "self-consistent": true}}, "method": {"name": "magnetocrystalline anisotropy, for the crystal as relaxed in r²SCAN+rVV10", "program": "dft"}, "notes": ["The remaining notes are on the crystal's structure and ground state.", "r²SCAN+rVV10 can choose the wrong magnetic order, or give one to a crystal that really has none."], "caution": "The crystal's structure or ground state is in some doubt; see the notes after the results.", "structure": {"cell": {"a": 7.58, "b": 4.061, "c": 9.965}, "sites": [["Gd", "4c", 0.2296, 0.25, 0.1582], ["As", "4c", 0.0948, 0.25, 0.4609], ["Te", "4c", 0.0862, 0.25, 0.8511]], "relaxed_in": "r²SCAN+rVV10", "starting_structure": "a measured one from the Crystallography Open Database"}, "ground_state": {"method": "r²SCAN+rVV10", "program": "dft", "energy_above_hull_meV_per_atom": 0, "magnetic_order": "antiferromagnetic"}, "notes_on_the_results": {"notes": ["The anisotropy is not settled, since the spins' response to spin–orbit coupling comes out unstable. An unstable response may be the method's fault, or the calculated collinear order may be no minimum.", "The remaining notes are on the crystal's structure and ground state.", "In r²SCAN+rVV10, a gap as narrow as this crystal's is often half the real one, or less."]}, "run_times": {"this_calculation": ["r²SCAN single point with force-theorem magnetic anisotropy, stopped by an error, 3 runs (12 atoms, 72 k-points, spin-polarised): 86 s to 2.4 min each on 16 vCPUs (AMD EPYC), summing to 5.3 min."]}}